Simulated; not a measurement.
{"film": "amorphous In–Ga–Zn oxide (In:Ga:Zn = 1:1:2)", "defect": "an oxygen vacancy", "method": "Plane-wave PAW DFT in VASP 6.6.1, with the potentials In_d, Ga_d_GW, Zn, O and H, at 450 eV, in a periodic amorphous cell of about 72 metal atoms, made self-consistent at the one k-point (¼, ¼, ¼). Each run begins with a rough one in PBEsol, which in a charged cell gives a BRMIX warning, as it starts from neutral atoms. Every run is a single point at a structure that r²SCAN relaxed in our DFT code, in a cell that a learned potential had quenched. A defect's structure is a minimum from a search about one site. It needn't be the lowest there, nor its charge the stable one. The cell has one defect for about 100 O, and a uniform background cancels any charge. Its O are matched to the perfect film's by the least movement, which also names any vacant site, and a distance from the defect is from the nearest of that site and its H. r²SCAN and LAK are meta-GGAs, and HSE06 is a screened hybrid. A hyperfine coupling, as ESR or ENDOR sees it, is between the cell's one unpaired electron and a nucleus, with the atoms at rest, scalar relativity and no spin–orbit coupling. It has an isotropic (Fermi contact) part and a dipolar one, and its principal values include both. The core's polarisation is included for O, and left out for the metals. The nuclear g-factors are 5.586 for ¹H, −0.758 for ¹⁷O, 1.231 for ¹¹⁵In, 1.344 for ⁶⁹Ga and 0.350 for ⁶⁷Zn, from PySCF's table. An atom's spin is that within its own sphere, so the atoms' spins add up to less than one, and H's small sphere holds only about 37% of a neutral H atom's. The spread is the share of the atoms over which the spin lies, by the participation ratio of their spins' sizes. The pattern's standard deviation is that in field of all the ESR lines together, resolved splittings included, from the couplings of all the cell's In, Ga and H, taken as those isotopes, over all directions, at a g of 2 and in a much greater field. It isn't one line's width, and where one nucleus gives most of it, ESR may see separate lines. In, Ga and Zn count as bonded to O within 2.65, 2.35 and 2.5 Å, and to H within 2.45, 2.2 and 2.25, and H to O within 1.3.", "film's_making": "The film is modelled by 8 cubic, periodic and stoichiometric cells of 162 atoms, with no surface and no hydrogen of their own. A learned potential cooled each from a melt, at 30 K/ps from 1,900 to 700 K, at no pressure. Most compositions were cooled more slowly, but those like this one then tend to crystallise. r²SCAN relaxed the cells to zero pressure, though a cube keeps a shear stress of about 1 GPa, and aged them: it put a vacancy (neutral, and +2) or a proton at each O, or a hydride beside each metal atom, relaxed, undid that and relaxed again, and kept any form that was over 0.04 eV lower with no O–O or metal–metal bond. A wider search can still find lower ones. A sputtered or ALD film isn't made so, and its structure may differ.", "known_errors": "Such a form is almost never the stable one, and many sites have none. Of about 2,100, 99% lay over the mean of the two neighbouring charges in HSE06, and a neutral H atom by 1.7 to 3.2 eV. In eight small radicals in r²SCAN, each element's largest principal values were on average within 3% of those of PySCF with all electrons. In another, whose spin lies in a p orbital of O, r²SCAN's isotropic part there was 50% too large, and HSE06's 4%. At a Zn with spin in its d shell, the core's term that is left out can exceed the isotropic coupling. In six defects' cells in r²SCAN, four k-points moved the largest isotropic coupling by at most 3%, though in three the gap closed, so a larger cell, which wasn't tried, might not hold the electron so. LAK's and HSE06's values are at r²SCAN's structure, and would differ at their own. No second code has repeated a film.", "lab_check": "Against the largest principal values at ten nuclei, of interstitial Zn in ZnSe, H in CaF₂, muonium in MgO and the radicals ZnH, GaO and InO, HSE06's median miss was 5%, with eight within 30%, which passes our bars of 15% and three quarters. r²SCAN's was 5%, and LAK's 6%. But the only Ga and In among them, in GaO and InO, were 46 and 68% too small in HSE06, 30 and 44% in r²SCAN, and 10 and 12% in LAK. We found no measured coupling of a vacancy, or in a film.", "series": "Hyperfine couplings: oxygen vacancies in amorphous In–Ga–Zn oxide (In:Ga:Zn = 1:1:2)", "cell": {"name": "cell 2, site 115, from a later search", "atoms_with_no_defect": "In18 Ga18 Zn36 O90", "side_Å": 12.79, "film's_density_g/cm³": 5.67}, "charge": "+1", "metals_about_the_vacant_site_in_the_perfect_film": "InGaZn2", "atoms_within_4_Å_of_the_defect_or_described_below,_by_their_numbers_in_this_cell,_xyz_in_Å": "the vacant site: 0.00 0.00 0.00; Zn 44: 1.19 0.99 1.03; Zn 42: -0.90 1.40 -0.86; In 12: -0.69 -1.27 1.71; O 139: -1.47 -0.09 -1.98; O 111: 0.59 0.23 2.77; O 88: 0.21 -2.77 0.71; Ga 18: 0.05 -0.84 -2.77; O 119: 1.62 0.01 -2.47; O 121: -2.16 0.04 2.45; O 90: 0.07 2.60 -2.05; O 123: 3.01 0.21 1.41; O 78: -2.72 1.92 -0.26; O 124: 2.50 -2.11 -0.68; O 112: 1.91 2.77 0.61; O 117: 0.15 -2.60 -2.38; Ga 30: 3.11 -1.56 0.93; O 142: -0.80 2.82 2.10; Ga 31: 1.16 -3.46 -0.81; O 120: -2.63 -2.47 1.59; In 10: 1.42 1.82 -3.48", "about_this_form": ["In r²SCAN this form's highest filled level lies over the conduction edge or within 0.6 eV of it, so in a larger cell the band may take its electrons."], "electrons": "one more than O²⁻, OH⁻, H⁻ and H₂ need", "spin's_spread": {"r²SCAN": 0.074, "LAK": 0.07, "HSE06": 0.061}, "atom_with_the_most_spin_in_its_sphere": {"r²SCAN": "Zn 44", "LAK": "Zn 44", "HSE06": "Zn 44"}, "nuclei,_which_are_any_H_and_the_atoms_with_the_most_spin_or_contact_density": [{"nucleus": "⁶⁷Zn of atom 44", "neighbours": "O at 1.97, 1.98 and 2.01 Å; nearest metal Zn at 2.74 Å", "from_the_defect_Å": 1.86, "in_the_perfect_film": "O at 1.94, 1.97, 2.00 and 2.03 Å; nearest metal Zn at 2.69 Å", "moved_from_there_Å": 0.14, "spin_in_s,_p_and_d": {"r²SCAN": "0.053 0.048 0.007", "LAK": "0.056 0.052 0.005", "HSE06": "0.058 0.050 0.007"}, "isotropic_coupling_MHz": {"r²SCAN": 241, "LAK": 243, "HSE06": 254}, "principal_values_MHz": {"r²SCAN": [230, 234, 258], "LAK": [232, 236, 262], "HSE06": [244, 247, 273]}}, {"nucleus": "⁶⁷Zn of atom 42", "neighbours": "O at 1.94, 1.95 and 1.99 Å; nearest metal Zn at 2.85 Å", "from_the_defect_Å": 1.87, "in_the_perfect_film": "O at 1.93, 1.93, 2.02 and 2.03 Å; nearest metal Ga at 2.71 Å", "moved_from_there_Å": 0.19, "spin_in_s,_p_and_d": {"r²SCAN": "0.039 0.040 0.007", "LAK": "0.039 0.041 0.007", "HSE06": "0.044 0.042 0.006"}, "isotropic_coupling_MHz": {"r²SCAN": 177, "LAK": 169, "HSE06": 190}, "principal_values_MHz": {"r²SCAN": [169, 170, 193], "LAK": [160, 161, 187], "HSE06": [181, 182, 206]}}, {"nucleus": "¹⁷O of atom 111", "neighbours_(and_how_many_O_each_metal_has)": "Zn at 1.95 Å (3 O), Zn at 1.98 Å (3 O), In at 2.18 Å (6 O), In at 2.23 Å (5 O)", "from_the_defect_Å": 2.84, "in_the_perfect_film": "Zn at 1.92 Å (3 O), Zn at 2.00 Å (4 O), In at 2.16 Å (6 O), In at 2.24 Å (6 O)", "moved_from_there_Å": 0.06, "spin_in_s,_p_and_d": {"r²SCAN": "0.007 0.049 0.000", "LAK": "0.007 0.052 0.000", "HSE06": "0.007 0.049 0.000"}, "isotropic_coupling_MHz": {"r²SCAN": -60.3, "LAK": -60.8, "HSE06": -63.8}, "principal_values_MHz": {"r²SCAN": [-50.4, -50.6, -79.9], "LAK": [-51.2, -51.4, -79.7], "HSE06": [-53.5, -53.8, -84.2]}}, {"nucleus": "¹⁷O of atom 112", "neighbours_(and_how_many_O_each_metal_has)": "Ga at 1.89 Å (4 O), Zn at 1.97 Å (3 O), Zn at 2.13 Å (4 O), In at 2.60 Å (6 O)", "from_the_defect_Å": 3.42, "in_the_perfect_film": "Ga at 1.89 Å (4 O), Zn at 1.97 Å (4 O), Zn at 2.15 Å (4 O), In at 2.49 Å (6 O)", "moved_from_there_Å": 0.07, "spin_in_s,_p_and_d": {"r²SCAN": "0.003 0.040 0.000", "LAK": "0.003 0.042 0.000", "HSE06": "0.004 0.037 0.000"}, "isotropic_coupling_MHz": {"r²SCAN": -28.8, "LAK": -30.7, "HSE06": -29.1}, "principal_values_MHz": {"r²SCAN": [-20.7, -21.0, -44.8], "LAK": [-22.6, -22.9, -46.4], "HSE06": [-21.2, -21.6, -44.4]}}, {"nucleus": "¹¹⁵In of atom 12", "neighbours": "O at 2.01, 2.10, 2.21, 2.23 and 2.28 Å; nearest metal Zn at 3.01 Å", "from_the_defect_Å": 2.24, "in_the_perfect_film": "O at 2.04, 2.13, 2.20, 2.24, 2.27 and 2.30 Å; nearest metal Zn at 3.04 Å", "moved_from_there_Å": 0.07, "spin_in_s,_p_and_d": {"r²SCAN": "0.006 0.010 0.008", "LAK": "0.004 0.009 0.009", "HSE06": "0.008 0.012 0.008"}, "isotropic_coupling_MHz": {"r²SCAN": 185, "LAK": 113, "HSE06": 208}, "principal_values_MHz": {"r²SCAN": [165, 171, 218], "LAK": [92, 98, 149], "HSE06": [186, 192, 247]}}, {"nucleus": "¹¹⁵In of atom 10", "neighbours": "O at 2.08, 2.12, 2.12, 2.15 and 2.53 Å; nearest metal Ga at 3.07 Å", "from_the_defect_Å": 4.18, "in_the_perfect_film": "O at 2.08, 2.13, 2.17, 2.17 and 2.21 Å; nearest metal Zn at 3.13 Å", "moved_from_there_Å": 0.15, "spin_in_s,_p_and_d": {"r²SCAN": "0.003 0.001 0.000", "LAK": "0.003 0.001 0.000", "HSE06": "0.003 0.001 0.000"}, "isotropic_coupling_MHz": {"r²SCAN": 104, "LAK": 75, "HSE06": 88}, "principal_values_MHz": {"r²SCAN": [103, 103, 106], "LAK": [74, 74, 76], "HSE06": [87, 87, 89]}}], "ESR_pattern's_standard_deviation_mT": {"whole": {"r²SCAN": 26.4, "LAK": 17.8, "HSE06": 26.3}, "without_the_nucleus_that_adds_most": {"r²SCAN": 18.2, "LAK": 13.2, "HSE06": 15.1}}, "run_times": ["r²SCAN single point with spin, and hyperfine couplings, in VASP (161 atoms): 2,605 s on 16 vCPUs (AMD EPYC).", "LAK single point with spin, and hyperfine couplings, in VASP (161 atoms): 2,782 s on 16 vCPUs (AMD EPYC).", "HSE06 single point with spin, and hyperfine couplings, in VASP (161 atoms): 3,763 s on 32 vCPUs (Intel Xeon)."]}